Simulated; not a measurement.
{"formula": "TaV2O6", "space_group": "P1", "property": "spontaneous polarisation and its reversal", "method": {"name": "r²SCAN+U (U = 1 eV on V), by the Berry phase along a path from a relaxed non-polar structure, at 0 K", "program": "The DFT code, with our own scripts for that structure, the path, the branch and the barrier", "known_error": "The error of these figures isn't known, since our tests against measurement counted no such run."}, "notes": ["Of six far references that were found, DFT was given only the two that a learned potential, PET-OMat, chose after relaxing each itself. No value here is the potential's.", "References were sought only in the cell of the crystal's magnetic order. An antipolar order that needs a larger cell wasn't tried, and could lie far lower, even below the crystal.", "The search can miss a real ferroelectric, as in our tests it did NaNO₂, which reverses by turning its groups.", "The values leave out spin–orbit coupling.", "The remaining notes are on the crystal's structure and ground state.", "In our tests on oxides, the gap in r²SCAN with a U missed measured ones by 0.5 eV on average, and was about as often too wide as too narrow.", "r²SCAN+U can choose the wrong magnetic order, or give one to a crystal that really has none."], "caution": "Some of these results are doubtful; see the notes after them.", "structure": {"cell": {"a": 3.708, "b": 5.089, "c": 6.14, "alpha": 68.16, "beta": 79.1, "gamma": 73.69}, "sites": [["Ta", "1a", 0, 0, 0], ["V", "1a", 0.3345, 0.2139, 0.3706], ["V", "1a", 0.9623, 0.6925, 0.5636], ["O", "1a", 0.1171, 0.277, 0.6828], ["O", "1a", 0.1724, 0.6302, 0.2612], ["O", "1a", 0.4692, 0.1346, 0.052], ["O", "1a", 0.4871, 0.7583, 0.5433], ["O", "1a", 0.8872, 0.1132, 0.3366], ["O", "1a", 0.9274, 0.7621, 0.8555]], "relaxed_in": "r²SCAN+U (U = 1 eV on V)", "starting_structure": "a calculated one from the Alexandria database"}, "values": {"spontaneous_polarisation_μC_per_cm2": null, "switching_barrier_upper_bound_meV_per_atom": null, "polar_well_depth_upper_bound_meV_per_atom": null, "ideal_switching_field_upper_bound_MV_per_cm": null}, "ground_state": {"method": "r²SCAN+U", "program": "dft", "energy_above_hull_meV_per_atom": 87, "magnetic_order": "antiferromagnetic"}, "notes_on_the_results": {"notes": ["Those differ slightly, which adds to the error of any difference between the runs, and can by itself fail a check.", "This run failed a check, so its figures are only in these notes, as calculated, and aren't given as values. The route that was found is so long and so high that it says little of the crystal's own polarisation.", "The polarisation came out as 216 μC/cm², along [−0.47 −0.64 1]. The polarisation is the change from the reference, a non-polar structure halfway to the reversed crystal, on the one branch that the Berry phase follows over 18 points of a path from there to the crystal, which are interpolated and not relaxed. It is the charge that this route carries, and one that moves other atoms, or turns whole molecules, can give another size or the opposite sign.", "Relaxed with its symmetry held, the reference has space group P-1, and came out 154 meV per atom above the crystal.", "With its own axes and origin, it has a = 2.965 Å, b = 6.235 Å, c = 6.524 Å, alpha = 115.61°, beta = 96.24° and gamma = 96.81°, with Ta at 1a (0, 0, 0), V at 1f (0.5, 0, 0.5), V at 1g (0, 0.5, 0.5), O at 2i (0.0403, 0.0587, 0.7238), O at 2i (0.3951, 0.7661, 0.8576) and O at 2i (0.4851, 0.6753, 0.4355).", "From the reference to the crystal, the crystal's sites move along the polarisation by Ta +0.94, V1 +0.84, V2 +1.66, O1 +0.46, O2 −0.64, O3 −0.01, O4 +0.16, O5 +0.89 and O6 −0.85 Å, measured from the mean of the O atoms. The largest shift in any direction is 1.73 Å, of O.", "Barrier to reversal: at most 913 meV per atom, at 42% of the way from the crystal to the reference. The points between the two are interpolated and not relaxed, so the hump may be far smaller or absent on a better path, and another route could be easier. Without the hump, the barrier would be the reference's own height.", "Ideal switching field: at most 262 MV/cm, from the path's steepest slope of the energy against the polarisation, with the whole crystal turning over at once. Real crystals switch at far lower fields, by moving the walls between domains, if they don't break down first.", "The path has a gap at every point that was calculated, and the reference's is 0.39 eV.", "Another reference, in space group P2/m, lies 242 meV per atom above the crystal. It gives no polarisation, since the electrons' state and its Berry phase couldn't be followed smoothly to it.", "The search found only far references, which take a large shear, or a shift of over 1.2 Å for some atom or 0.56 Å as a root mean square. A real crystal may well not switch by so long a route.", "With a U this crystal's electrons have several states, which weren't searched again in the reference. That could therefore lie lower, so its energy, the well's depth and the field aren't given as values. Where a reference slides back into the crystal, it is relaxed again from a symmetric filling of the orbitals, which can leave it tens of meV per atom too high.", "A path with a barrier of over 300 meV per atom doesn't show that a field could reverse the crystal.", "The remaining notes are on the crystal's structure and ground state.", "Another structure of this formula, one from Alexandria in space group Pmn2_1, lies 75 meV per atom below the crystal."]}, "run_times": {"this_property": ["The learned potential PET-OMat, screening of polarisation-switching paths (18 atoms, 6 paths): 26 s on 4 vCPUs (Intel Xeon).", "r²SCAN+U relaxation, 6 runs (18 atoms, spin-polarised): from 21 s (96 k-points, 2 steps) to 2.3 min (48 k-points, 21 steps) on 16 vCPUs (AMD EPYC), summing to 5.2 min.", "r²SCAN+U single point, 3 runs (18 atoms, spin-polarised): from 26 s (210 k-points) to 55 s (200 k-points) on 16 vCPUs (AMD EPYC), summing to 2.1 min.", "r²SCAN+U single point with band energies, 6 runs (18 atoms, spin-polarised): from 33 s (210 k-points, bands at 61 k-points) to 1.8 min (200 k-points, bands at 314 k-points) on 16 vCPUs (AMD EPYC), summing to 6.4 min.", "r²SCAN+U single point with Berry-phase polarisation, 18 runs (18 atoms, spin-polarised): from 20 s (120 k-points) to 31 s (5×5×5 k-mesh) on 16 vCPUs (AMD EPYC), summing to 7.9 min.", "r²SCAN+U single point with Berry-phase polarisation, 21 runs (18 atoms, spin-polarised): from 70 s to 2.8 min (both of those: 5×5×5 k-mesh) on 16 vCPUs (AMD EPYC), summing to 37 min.", "Together these used 16 vCPU-hours."]}}